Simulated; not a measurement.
{"formula": "V6O13", "space_group": "C2/m", "property": "plasma frequency and Fermi velocity", "method": {"name": "r²SCAN+U (U = 1 eV on V)", "program": "The DFT code and BoltzTraP2 26.3.1", "known_error": "In our tests on 28 metals, its plasma frequencies missed the measured ones by 13% in the median and were mostly too high, most of all in the magnets Fe and FeSn, at 1.7 and 2.6 times the measured."}, "notes": ["BoltzTraP2 interpolated the bands from 760 irreducible k-points. The sums over the Fermi surface are at 300 K, without spin–orbit coupling. The plasma frequency is Drude's, unscreened. All electrons are taken to have one mean free path λ, which isn't calculated. Correlations that make electrons heavier are left out.", "These figures depend on the U, and this method can leave a real Mott insulator metallic.", "These are the figures of the magnetic order that is given, and can change much with that order.", "The remaining notes are on the crystal's structure and ground state.", "r²SCAN+U can choose the wrong magnetic order, or give one to a crystal that really has none.", "A U can give moments to a compound with one d electron that really has none, as it does the metal SrVO₃, and VO₂, whose ions really pair."], "caution": "Some of these results are doubtful; see the notes after them.", "structure": {"cell": {"a": 11.914, "b": 3.663, "c": 10.146, "beta": 100.83}, "sites": [["V", "4i", 0.0868, 0, 0.6385], ["V", "4i", 0.1474, 0, 0.0019], ["V", "4i", 0.2125, 0, 0.364], ["O", "2a", 0, 0, 0], ["O", "4i", 0.0607, 0, 0.4069], ["O", "4i", 0.1135, 0, 0.8033], ["O", "4i", 0.1772, 0, 0.1988], ["O", "4i", 0.2483, 0, 0.591], ["O", "4i", 0.3196, 0, 0.9991], ["O", "4i", 0.3806, 0, 0.3852]], "relaxed_in": "r²SCAN+U (U = 1 eV on V)", "starting_structure": "a calculated one from the Alexandria database"}, "values": {"plasma_frequency_eV": 1.3, "rms_fermi_velocity_1e5_m_per_s": 2.82, "resistivity_times_mean_free_path_1e-16_ohm_m2": 96.3, "lowest_plasma_frequency_eV": 0.18, "highest_plasma_frequency_eV": 2.13, "resistivity_times_mean_free_path_along_best_axis_1e-16_ohm_m2": 38.2, "resistivity_times_mean_free_path_along_worst_axis_1e-16_ohm_m2": null, "spin_polarisation_of_current_percent": 100}, "ground_state": {"method": "r²SCAN+U", "program": "dft", "energy_above_hull_meV_per_atom": 0, "magnetic_order": "ferromagnetic", "kind_of_order_is_decided_in_this_method": false}, "notes_on_the_results": {"notes": ["The plasma frequency is 2.13 eV along b, 0.72 along a and 0.18 normal to the ab plane, with a root mean square of 1.30.", "The resistivity times λ is 38.2 × 10⁻¹⁶ Ω m² along b, 228 along a and 1700 normal to the ab plane, with a harmonic mean of 96.3. A product of over 999 isn't given as a value, since it is only rough, and the k-mesh's noise can make it far too low.", "The mean plasma frequency is 1.30 eV for the majority spin and 0.00 eV for the minority spin, which add in squares. In these sums the two spins have 0.09 and 0.00 states per eV and atom. With one relaxation time, the current's spin polarisation is 100%, in favour of the majority spin.", "A plasma frequency under 0.2 eV may be mostly the k-mesh's noise.", "The remaining notes are on the crystal's structure and ground state.", "The crystal's relaxation began in space group P2_1/c with 38 atoms in the primitive cell, and ended within 0.03 Å of the higher symmetry of space group C2/m.", "The magnetic order is undecided, since the lowest states are too close to rank with confidence.", "The crystal comes out as a metal with its U, which suits insulators: a U favours moments, and an order of charges or orbitals that would open a gap can be missed."]}, "run_times": {"this_property": ["r²SCAN+U single point with band energies, 6 runs (19 atoms, 432 k-points, spin-polarised): from 36 s (bands at 111 k-points) to 54 s (bands at 380 k-points) on 16 vCPUs (AMD EPYC), summing to 4.7 min.", "BoltzTraP2, band interpolation and Boltzmann transport, 3 runs (19 atoms, 5 bands): from 3 s (111 irreducible k-points) to 5 s (760 irreducible k-points) on 4 vCPUs (AMD EPYC), summing to 11 s.", "Together these used 76 vCPU-minutes."]}}